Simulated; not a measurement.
{"formula": "C18H13AuFP", "space_group": "P-1", "property": "Mössbauer parameters", "of": {"nucleus": "197Au"}, "method": {"name": "r²SCAN+rVV10", "program": "dft", "known_error": "Those of linear gold(I) were 11 to 38% too small, and those of square-planar gold(III) up to 1.9 mm/s off, most of all where the measured one is near zero."}, "notes": ["Spin–orbit coupling is left out, which can move the gradients at and beside Au. In our tests it moved some heavy elements' by next to nothing, and Bi's in Bi₂Se₃ by over half.", "The line was fitted to shifts from −1.47 to +2.45 mm/s, so one outside that range may be further off.", "The remaining notes are on the crystal's structure and ground state.", "In a crystal of molecules, the gap in r²SCAN+rVV10 was typically 35 to 45% narrower than by G₀W₀ in our tests."], "caution": "The crystal's structure or ground state is in some doubt; see the notes after the results.", "values": {"sites": {"Au": {"isomer_shift_mm_per_s": null, "quadrupole_splitting_mm_per_s": -8.75, "Vzz_1e21_V_per_m2": -82.0, "asymmetry": 0.18, "Vzz_axis": "along its bonds to C and P"}}}, "structure": {"cell": {"a": 9.147, "b": 9.649, "c": 10.041, "alpha": 87.78, "beta": 79.12, "gamma": 55.77}, "sites": [["Au", "2i", 0.1457, 0.3788, 0.0653], ["C", "2i", 0.0473, 0.3394, 0.3636], ["C", "2i", 0.0186, 0.5701, 0.7465], ["C", "2i", 0.0577, 0.6552, 0.5151], ["C", "2i", 0.122, 0.8116, 0.1807], ["C", "2i", 0.1389, 0.9421, 0.206], ["C", "2i", 0.2085, 0.4588, 0.7236], ["C", "2i", 0.2442, 0.5486, 0.4989], ["C", "2i", 0.3269, 0.0938, 0.6481], ["C", "2i", 0.3367, 0.118, 0.7814], ["C", "2i", 0.3348, 0.9529, 0.6082], ["C", "2i", 0.2751, 0.6471, 0.1545], ["C", "2i", 0.3583, -0.0021, 0.8727], ["C", "2i", 0.3552, 0.8342, 0.6999], ["C", "2i", 0.3688, 0.8561, 0.8321], ["C", "2i", 0.3198, 0.4488, 0.6022], ["C", "2i", 0.3085, 0.9091, 0.2035], ["C", "2i", 0.4445, 0.614, 0.1503], ["C", "2i", 0.4623, 0.7451, 0.1742], ["P", "2i", 0.3108, 0.3058, 0.8458], ["H", "2i", -0.0051, 0.732, 0.4352], ["H", "2i", -0.0097, 0.8373, 0.1813], ["H", "2i", 0.0204, 0.0704, 0.227], ["H", "2i", 0.2616, 0.5445, 0.1368], ["H", "2i", 0.3229, 0.9376, 0.5051], ["H", "2i", 0.31, 0.1853, 0.5757], ["H", "2i", 0.3623, 0.0178, 0.9771], ["H", "2i", 0.3581, 0.726, 0.6688], ["H", "2i", 0.3838, 0.7657, 0.9054], ["H", "2i", 0.3292, 0.5412, 0.4045], ["H", "2i", 0.3207, 1.0115, 0.2228], ["H", "2i", 0.4652, 0.3619, 0.5881], ["H", "2i", 0.436, 0.5137, 0.8722], ["F", "2i", 0.2294, 0.2362, 0.3529]], "relaxed_in": "r²SCAN+rVV10", "starting_structure": "a measured one from the Crystallography Open Database"}, "ground_state": {"method": "r²SCAN+rVV10", "program": "dft", "energy_above_hull_meV_per_atom": 217, "magnetic_order": "none"}, "notes_on_the_results": {"notes": ["The parameters are for atoms at rest. Velocities are for the γ ray of 77.3 keV. The splitting has the sign of eQVzz, for the ground level's tabulated quadrupole moment Q of +547 mb (Stone, IAEA, INDC(NDS)-0833, 2021).", "At Au the isomer shift comes out as +5.04 mm/s.", "By Löwdin's projections in the DFT code, Au's d orbitals hold 9.62 electrons, and dxy + dx²−y² − (dxz + dyz)/2 − dz² is +0.28, with z along the axis of Vzz. These counts move charge from anions to cations, so they compare only between sites with like neighbours, and to about 0.03 electron. A positive imbalance makes Vzz more positive, but uneven p orbitals, which aren't counted, often outweigh it.", "The isomer shift is against a source in Pt, from the density at the nucleus by a straight line that is fitted to the measured shifts of 12 sites. It misses those by nearly a fifth of their range, so the shift isn't given as a value.", "The remaining notes are on the crystal's structure and ground state.", "The crystal's relaxation moved far from the starting structure."]}, "run_times": {"this_property": ["r²SCAN+rVV10 single point with electric field gradients (68 atoms, 60 k-points): 78 s on 4 vCPUs (Intel Xeon).", "r²SCAN+rVV10 single point (68 atoms, 60 k-points): 80 s on 16 vCPUs (Intel Xeon).", "Together these used 27 vCPU-minutes."]}}